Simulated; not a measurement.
{"formula": "TlLaSnBr6", "space_group": "P-31c", "property": "refractive index and optical absorption", "method": {"name": "r²SCAN+rVV10 by independent particles, moved to HSE06's gap, without excitons, local fields, phonons or spin–orbit coupling", "program": "dft", "known_error": "In our tests on 54 crystals with direct gaps over 1.2 eV, it missed the refractive index measured below the gap by 3% on average, while Abbe numbers were about a quarter too high, and absorption near the edge was often only half the measured."}, "notes": ["If p, d or f levels of Tl form a band edge, spin–orbit coupling mixes them, which can brighten a weak or forbidden transition, though not one that parity forbids, and can shrink the spread between polarisations. r²SCAN+rVV10 misplaces the f levels of La, so the transitions from or to them are unreliable.", "The onsets share the error of HSE06's gap. In our tests on ten halides of Tl or Pb, HSE06 without spin–orbit coupling missed the measured gap by 0.3 eV on average, either way.", "In our tests on five halides of Tl or Pb, HSE06's gap with the coupling was 0.4 to 1.0 eV narrower than the measured one.", "The remaining notes are on the crystal's structure and ground state.", "Without spin–orbit coupling, the gap in r²SCAN+rVV10 of a halide of Tl or Pb is typically about 10% too narrow.", "With spin–orbit coupling a gap in r²SCAN+rVV10 is usually too narrow, so it needn't be nearer the real one than the gap without."], "caution": "Some of these results are doubtful; see the notes after them.", "structure": {"cell": {"a": 7.663, "c": 13.475}, "sites": [["Tl", "2b", 0, 0, 0], ["La", "2c", "1/3", "2/3", 0.25], ["Sn", "2d", "2/3", "1/3", 0.25], ["Br", "12i", 0.0019, 0.3656, 0.1267]], "relaxed_in": "r²SCAN+rVV10", "starting_structure": "a calculated one from the Alexandria database"}, "values": {"refractive_index_at_long_wavelengths": 2.0, "electronic_permittivity": 4.01, "refractive_index_at_589_nm": 2.08, "refractive_index_at_589_nm_by_polarisation": {"across c": 2.1, "along c": 2.04}, "birefringence_at_long_wavelengths": 0.053, "birefringence_at_589_nm": 0.062, "abbe_number": 17, "onset_of_direct_absorption_at_1_per_μm_eV": 4.05, "onset_above_band_gap_eV": 0.26, "onset_of_direct_absorption_at_10_per_μm_eV": 4.27, "direct_absorption_at_589_nm_per_μm": 0, "efficiency_of_an_ideal_solar_cell_0.5_μm_thick_by_direct_absorption_percent": 0.0}, "ground_state": {"method": "r²SCAN+rVV10", "program": "dft", "energy_above_hull_meV_per_atom": 81, "magnetic_order": "none"}, "notes_on_the_results": {"notes": ["Every transition is moved up by 0.74 eV, which makes the least direct gap 3.85 eV, as in HSE06. The band gap in HSE06 is 3.79 eV, and without phonons nothing is absorbed between the two.", "The transition across r²SCAN+rVV10's least direct gap, at Γ, is weak: its Kane energy 2|p|²/m is 0.21 eV, as a mean over polarisations (0.00 across c and 0.62 along c). The first transition at that point whose mean Kane energy is 1 eV or more lies 0.46 eV higher.", "Some polarisation reaches 1 per μm at 3.94 eV, and at 4.13 eV all of them do, a spread of 0.19 eV. By axis, it is first reached at 4.13 eV across c and 3.94 eV along c.", "Up to 11 eV, the mean ε₂, smoothed by 0.1 eV, has peaks of 7.2 at 4.8 eV, 7.7 at 6.4 eV, 3.7 at 8.8 eV and 2.9 at 10.5 eV.", "The mean indices, the absorption, its onsets and the efficiency are from n and k averaged over the three principal polarisations, whose permittivities are the eigenvalues of the complex tensor. The electronic permittivity is the mean of those eigenvalues in the static limit, and so needn't be the mean index squared.", "Spin–orbit coupling, which is left out, narrows the least direct gap by 0.33 eV, and may move the onsets by as much."]}, "run_times": {"this_property": ["HSE06 single point with band energies, 2 runs (18 atoms, 12 k-points): 14 s (bands at 1 k-point) and 37 s (bands at 2 k-points) on 16 vCPUs.", "HSE06 single point with band energies (18 atoms, 12 k-points, bands at 3 k-points): 1.8 min on 16 vCPUs (Intel Xeon).", "r²SCAN+rVV10 single point with independent-particle optics (18 atoms, 48 k-points, 219 bands, k·p interpolation between the k-points): 3.0 min on 4 vCPUs (Intel Xeon).", "r²SCAN+rVV10 single point with independent-particle optics (18 atoms, 48 k-points, 1 k-point for the optics, 70 empty bands): 77 s on 4 vCPUs (Intel Xeon).", "Together these used 59 vCPU-minutes.", "Of these, the runs added for an absorption spectrum (methods run: r²SCAN+rVV10) used 17 vCPU-minutes.", "A calculation may also rest on runs that weren't added for it."]}}